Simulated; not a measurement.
{"formula": "C16H12BrN", "space_group": "C2", "property": "relaxed structure and formation energy", "method": {"name": "r²SCAN+rVV10", "program": "dft", "known_error": "On molecular and organic crystals with hydrogen in our tests, none with a Hubbard U, it put 14 formation energies 0.1 eV per atom below their measured enthalpies, and made volumes 5% too small, on average. Its competing phases and elements may have used any of our builds. Put on one zero, their energies agreed within 0.13 meV per atom in nine of ten, but about one magnetic run in fifty ended in another state."}, "notes": ["A learned potential took the relaxation's first steps, and DFT finished it. No distortion of lower symmetry was looked for, except any that an order of spins or orbitals brings, so the crystal may be unstable against one.", "The hull is built from a list of measured and predicted phases of these elements, in the same method. Most of those were relaxed by a learned potential and then loosely by DFT, which in a few left the potential's cell as it was.", "The formation energy leaves out zero-point energy, which matters with so much hydrogen.", "The cohesive energy is relative to free atoms, and not to free molecules.", "An organic compound can lie far above the hull and still keep, since its bonds change only over high barriers.", "The groups are judged by their atoms' distances, and leave out bonds to metals.", "A label such as C1 counts that element's sites, in the structure's order.", "The formation energy is relative to graphite, H₂ molecules, N₂ molecules and solid Br₂.", "Our list of phases has no other structure of this formula, so none was compared.", "In a crystal of molecules, the gap in r²SCAN+rVV10 was typically 35 to 45% narrower than by G₀W₀ in our tests."], "values": {"formation_energy_eV_per_atom": 0.065, "energy_above_hull_meV_per_atom": 270, "cohesive_energy_eV_per_atom": 5.19, "band_gap_eV": 3.97, "gap_is_direct": false, "least_direct_gap_eV": 4.0, "density_g_per_cm3": 1.6, "volume_Å3_per_atom": 10.28, "magnetic_order": "none", "covalent_groups_of_non_metals_per_formula_unit": {"C16H12BrN": 1}, "dimensions_of_bonding": 0, "is_polar": true, "nearest_neighbours_Å": {"C–H": 1.08, "C–N": 1.16, "C–C": 1.38, "C–Br": 1.9}, "neighbours": {"C1, C2, C3, C4, C5, C11, C12, C14 and C15": "1 H at 1.08 to 1.09 Å and 2 C at 1.38 to 1.40 Å (C–C–C 118 to 121°)", "C6 and C16": "3 C at 1.40 to 1.49 Å", "C7": "1 N at 1.16 Å and 1 C at 1.43 Å (N–C–C 179°)", "C8": "4 C at 1.43 to 1.57 Å", "C9": "2 H at 1.08 Å (115° apart) and 2 C at 1.48 and 1.51 Å (C–C–C 63°)", "C10": "2 C at 1.38 and 1.39 Å (122° apart) and 1 Br at 1.90 Å", "C13": "1 H at 1.08 Å and 3 C (2 at 1.48 and 1 at 1.57 Å)", "H1, H2, H3, H4, H5, H6, H7, H8, H9, H10, H11 and H12": "1 C at 1.08 to 1.09 Å", "N": "1 C at 1.16 Å", "Br": "1 C at 1.90 Å"}, "lowest_mixture_of_other_formulas": [{"formula": "C", "share_of_atoms": 0.467}, {"formula": "CH4", "space_group": "I-43m", "share_of_atoms": 0.333, "formation_energy_eV_per_atom": -0.258, "structure_is_from": "the Materials Project"}, {"formula": "NH4Br", "space_group": "P-43m", "share_of_atoms": 0.2, "formation_energy_eV_per_atom": -0.6, "structure_is_from": "the Materials Project"}], "energy_above_that_mixture_meV_per_atom": 270}, "structure": {"cell": {"a": 17.552, "b": 6.616, "c": 10.79, "beta": 99.97}, "sites": [["C", "4c", 0.0056, 0, 0.2526], ["C", "4c", 0.0075, 0.345, 0.8182], ["C", "4c", 0.0227, 0.1523, 0.1729], ["C", "4c", 0.0412, 0.0398, 0.6585], ["C", "4c", 0.0548, 0.3846, 0.7306], ["C", "4c", 0.0719, 0.2328, 0.6495], ["C", "4c", 0.1094, 0.4825, 0.5028], ["C", "4c", 0.122, 0.2844, 0.5553], ["C", "4c", 0.152, 0.1293, 0.4727], ["C", "4c", 0.1744, 0.6274, 0.1047], ["C", "4c", 0.1884, 0.426, 0.0803], ["C", "4c", 0.2071, 0.7197, 0.2165], ["C", "4c", 0.2094, 0.2176, 0.5758], ["C", "4c", 0.2288, 0.9073, 0.7155], ["C", "4c", 0.237, 0.3172, 0.172], ["C", "4c", 0.2434, 0.1101, 0.6924], ["H", "4c", 0.0061, 0.4652, 0.1208], ["H", "4c", 0.0303, 0.8503, 0.2486], ["H", "4c", 0.0597, 0.1214, 0.1047], ["H", "4c", 0.0518, 0.9206, 0.5947], ["H", "4c", 0.0777, 0.5359, 0.7238], ["H", "4c", 0.132, 0.9759, 0.4806], ["H", "4c", 0.1547, 0.1773, 0.3777], ["H", "4c", 0.1621, 0.3557, -0.0075], ["H", "4c", 0.1911, 0.8189, 0.6458], ["H", "4c", 0.1937, 0.8759, 0.2341], ["H", "4c", 0.2463, 0.3346, 0.5481], ["H", "4c", 0.2491, 0.1602, 0.154], ["N", "4c", 0.0999, 0.6438, 0.4616], ["Br", "4c", 0.1082, 0.7832, 0.9828]], "relaxed_in": "r²SCAN+rVV10", "before_relaxation": {"source": "a measured one from the Crystallography Open Database", "space_group": "C2", "cell": {"a": 17.793, "b": 6.681, "c": 10.935, "beta": 100.07}, "sites": [["C", "4c", 0.0046, 0, 0.2541], ["C", "4c", 0.0097, 0.3376, 0.8181], ["C", "4c", 0.0204, 0.1481, 0.1745], ["C", "4c", 0.0419, 0.0389, 0.6587], ["C", "4c", 0.0568, 0.3786, 0.7325], ["C", "4c", 0.0731, 0.2308, 0.6512], ["C", "4c", 0.1097, 0.4804, 0.5048], ["C", "4c", 0.1229, 0.2806, 0.5578], ["C", "4c", 0.1521, 0.1283, 0.4755], ["C", "4c", 0.1751, 0.6253, 0.1069], ["C", "4c", 0.1886, 0.4259, 0.0828], ["C", "4c", 0.2078, 0.7176, 0.2166], ["C", "4c", 0.2091, 0.2177, 0.5784], ["C", "4c", 0.2294, 0.9082, 0.716], ["C", "4c", 0.2367, 0.3191, 0.1729], ["C", "4c", 0.2429, 0.1109, 0.6937], ["H", "4c", 0.002, 0.4404, 0.1281], ["H", "4c", 0.0257, 0.8702, 0.2494], ["H", "4c", 0.0519, 0.12, 0.1148], ["H", "4c", 0.0526, 0.9359, 0.6044], ["H", "4c", 0.078, 0.5086, 0.7294], ["H", "4c", 0.1375, 0.9868, 0.4844], ["H", "4c", 0.1551, 0.1692, 0.3894], ["H", "4c", 0.1656, 0.3646, 0.007], ["H", "4c", 0.197, 0.8317, 0.6551], ["H", "4c", 0.1967, 0.8539, 0.2308], ["H", "4c", 0.2436, 0.3196, 0.5502], ["H", "4c", 0.2468, 0.1822, 0.1586], ["N", "4c", 0.1006, 0.6374, 0.4642], ["Br", "4c", 0.1092, 0.7788, 0.9866]]}}, "measured": ["Measured at 90 K: a = 17.793 Å, b = 6.681 Å, c = 10.935 Å and β = 100.07° (Denton et al., Chemical communications (Cambridge, England), 2008; COD 7102943). The relaxed volume is 3.6% smaller. In the measured cell, the relaxed fractional coordinates put every atom but H within 0.06 Å of its measured place, and every H within 0.20 Å. A measured place of H is often rough, above all where it was found with X-rays, which hardly see H and put it too near the atom that it is bonded to."], "notes_on_the_results": {"notes": ["The strongest bonds, judged by their lengths, form separate C₁₆H₁₂NBr groups, and the shortest contact between those is H–N at 2.27 Å. Between atoms other than H it is C–Br at 3.28 Å.", "No moments survive from a start with parallel spins.", "The band gap is indirect, from the zone-boundary point k = (1, 0, −0.5) to the zone-boundary point k = (1, 0, 0). At their nearest, the two edges' k-points lie 0.30 Å⁻¹ apart. The least direct gap lies at the zone-boundary point k = (0, 0, 0.5). Here k is in the reciprocal axes of the conventional cell."]}, "run_times": {"relaxation_and_ground_state": ["The learned potential PET-MAD, first guess at the structure, which DFT may not use (60 atoms): 20 s on 4 vCPUs (Intel Xeon).", "r²SCAN+rVV10 single point (60 atoms, 16 k-points, spin-polarised): 18 s on 16 vCPUs (AMD EPYC).", "r²SCAN+rVV10 relaxation, 2 runs (60 atoms): 28 s (72 k-points, 2 steps) and 38 s (16 k-points, 12 steps) on 16 vCPUs (AMD EPYC).", "r²SCAN+rVV10 single point with band energies, 2 runs (60 atoms, 16 k-points): 22 s (bands at 34 k-points) and 30 s (bands at 57 k-points) on 16 vCPUs (AMD EPYC).", "Together these used 38 vCPU-minutes."]}}